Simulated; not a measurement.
{"series": "Gases through monolayer h-BN with a single B vacancy", "what_changes": "the gas", "about": "These values are gathered from the members' own records, and the series may have further members that aren't given here. A pair of members is compared in the methods that have both. The methods disagree on it if two put it in opposite orders, each by more than any stated margin, and it's otherwise too close to tell if one is within that margin. Signs are counted likewise. A percentage is null where the mean size is within the margin. Agreement between methods doesn't show that they're right.", "quantities": [{"quantity": "the highest saddle on the lowest way through that was found, over the free gas and the empty sheet (negative where it's no barrier to a molecule that comes from the gas), in eV", "methods_and_checks": ["Plane-wave PAW DFT in VASP 6.6.1, on a neutral, free-standing sheet. r²SCAN+rVV10 (in TaS₂ and NbS₂, rev-vdW-DF2) relaxed the minima and paths, which the learned potential PET-MAD-S 1.6 proposed, and the other functionals are single points at its structures. Energies are static, with no zero-point terms. This kind missed four of its five marks against measurements, in r²SCAN+rVV10, one of them only for want of two rates. The barriers out of bilayer silica's cage for Ar, Kr and Xe are 1% under, 11% over and 22% over those that we infer from release temperatures on Ru (Zhong et al., Adv. Funct. Mater. 29, 1806583), so their rise from Ar to Xe is 57% too steep. Ten wells on graphene are 19% deeper in all than values scaled from graphite's, and neon's twice as deep. Three wells' heights are within 4%. Of twelve measured limits on rates through perfect sheets, ten are met, and for two we have no rate. We found no measured barrier for a known vacancy, boundary or hole, so those are unchecked. The search can miss a lower path or minimum. Eight random cases were searched again, harder and from another seed: seven gave the same within 2 meV, and one a top 16% higher. In cells 1.8 times as large, three cases on graphene and h-BN had tops and wells within 7%. The other functionals are at the main one's lattice constant, so part of their spread is strain. In graphene and h-BN, RPBE gains about 0.8 eV for each Å by which the sheet's bonds lengthen in all, which can be most of a low barrier, and rev-vdW-DF2 a third of that. On the chalcogenides that turns the relaxations' noise into up to 0.01 eV, or all of helium's well. "], "members": [{"member": "H₂", "note": "There is no barrier to give, as the learned potential found no way on which the gas came through whole and left the sheet's atoms in their places. DFT didn't test that. The search met a minimum in which the gas has broken, 5.29 eV under the free gas in r²SCAN+rVV10, which includes any change in the sheet's own form. The barrier to that wasn't calculated."}, {"member": "He", "r²SCAN+rVV10": 1.82, "HSE06+D3(BJ)": 1.78, "rev-vdW-DF2": 1.95, "RPBE+D3(0)": 1.87}, {"member": "Ne", "note": "At the top the sheet's bonds are 0.57 Å longer in all than when it is empty. By a fit across our cases, that alone lowers RPBE+D3(0)'s value by about 0.5 eV, as the sheet isn't at its own lattice constant, so the spread here isn't that of the fully relaxed methods.", "r²SCAN+rVV10": 2.92, "HSE06+D3(BJ)": 3.09, "rev-vdW-DF2": 3.11, "RPBE+D3(0)": 3.12}, {"member": "Ar", "r²SCAN+rVV10": 5.37, "HSE06+D3(BJ)": 5.47, "rev-vdW-DF2": 5.12, "RPBE+D3(0)": 5.46}], "agreement": {"margin": 0.05, "all methods": {"on_each_member's_sign": {"agree": 3, "disagree": 0}, "on_each_pair's_order": {"agree": 3, "disagree": 0}}, "HSE06+D3(BJ) against r²SCAN+rVV10": {"on_each_member's_sign": {"agree": 3, "disagree": 0}, "on_each_pair's_order": {"agree": 3, "disagree": 0}, "mean_difference": 0.0767, "mean_absolute_difference_as_percent_of_the_mean_size": 3.1, "mean_absolute_difference_in_changes_between_members_as_percent_of_their_mean_size": 5.9}, "rev-vdW-DF2 against r²SCAN+rVV10": {"on_each_member's_sign": {"agree": 3, "disagree": 0}, "on_each_pair's_order": {"agree": 3, "disagree": 0}, "mean_difference": 0.0233, "mean_absolute_difference_as_percent_of_the_mean_size": 5.6, "mean_absolute_difference_in_changes_between_members_as_percent_of_their_mean_size": 12.4}, "RPBE+D3(0) against r²SCAN+rVV10": {"on_each_member's_sign": {"agree": 3, "disagree": 0}, "on_each_pair's_order": {"agree": 3, "disagree": 0}, "mean_difference": 0.113, "mean_absolute_difference_as_percent_of_the_mean_size": 3.4, "mean_absolute_difference_in_changes_between_members_as_percent_of_their_mean_size": 4.2}}}, {"quantity": "the lowest unbonded minimum that was found at the opening before any hump of the way through, from above, over the free gas and the empty sheet (negative where it binds), in eV", "methods_and_checks": ["Plane-wave PAW DFT in VASP 6.6.1, on a neutral, free-standing sheet. r²SCAN+rVV10 (in TaS₂ and NbS₂, rev-vdW-DF2) relaxed the minima and paths, which the learned potential PET-MAD-S 1.6 proposed, and the other functionals are single points at its structures. Energies are static, with no zero-point terms. This kind missed four of its five marks against measurements, in r²SCAN+rVV10, one of them only for want of two rates. The barriers out of bilayer silica's cage for Ar, Kr and Xe are 1% under, 11% over and 22% over those that we infer from release temperatures on Ru (Zhong et al., Adv. Funct. Mater. 29, 1806583), so their rise from Ar to Xe is 57% too steep. Ten wells on graphene are 19% deeper in all than values scaled from graphite's, and neon's twice as deep. Three wells' heights are within 4%. Of twelve measured limits on rates through perfect sheets, ten are met, and for two we have no rate. We found no measured barrier for a known vacancy, boundary or hole, so those are unchecked. The search can miss a lower path or minimum. Eight random cases were searched again, harder and from another seed: seven gave the same within 2 meV, and one a top 16% higher. In cells 1.8 times as large, three cases on graphene and h-BN had tops and wells within 7%. The other functionals are at the main one's lattice constant, so part of their spread is strain. In graphene and h-BN, RPBE gains about 0.8 eV for each Å by which the sheet's bonds lengthen in all, which can be most of a low barrier, and rev-vdW-DF2 a third of that. On the chalcogenides that turns the relaxations' noise into up to 0.01 eV, or all of helium's well. "], "members": [{"member": "H₂", "r²SCAN+rVV10": -0.057, "HSE06+D3(BJ)": -0.062, "rev-vdW-DF2": -0.068, "RPBE+D3(0)": -0.086}, {"member": "He", "r²SCAN+rVV10": -0.014, "HSE06+D3(BJ)": -0.019, "rev-vdW-DF2": -0.022, "RPBE+D3(0)": -0.029}, {"member": "Ne", "r²SCAN+rVV10": -0.059, "HSE06+D3(BJ)": -0.029, "rev-vdW-DF2": -0.039, "RPBE+D3(0)": -0.042}, {"member": "Ar", "r²SCAN+rVV10": -0.101, "HSE06+D3(BJ)": -0.09, "rev-vdW-DF2": -0.099, "RPBE+D3(0)": -0.101}], "agreement": {"margin": 0.02, "all methods": {"on_each_member's_sign": {"agree": 3, "disagree": 0, "too_close_to_tell": 1}, "on_each_pair's_order": {"agree": 3, "disagree": 0, "too_close_to_tell": 3}}, "HSE06+D3(BJ) against r²SCAN+rVV10": {"on_each_member's_sign": {"agree": 3, "disagree": 0, "too_close_to_tell": 1}, "on_each_pair's_order": {"agree": 4, "disagree": 0, "too_close_to_tell": 2}, "mean_difference": 0.00775, "mean_absolute_difference_as_percent_of_the_mean_size": 22.1, "mean_absolute_difference_in_changes_between_members_as_percent_of_their_mean_size": 46.0}, "rev-vdW-DF2 against r²SCAN+rVV10": {"on_each_member's_sign": {"agree": 3, "disagree": 0, "too_close_to_tell": 1}, "on_each_pair's_order": {"agree": 4, "disagree": 0, "too_close_to_tell": 2}, "mean_difference": 0.00075, "mean_absolute_difference_as_percent_of_the_mean_size": 17.7, "mean_absolute_difference_in_changes_between_members_as_percent_of_their_mean_size": 39.2}, "RPBE+D3(0) against r²SCAN+rVV10": {"on_each_member's_sign": {"agree": 3, "disagree": 0, "too_close_to_tell": 1}, "on_each_pair's_order": {"agree": 3, "disagree": 0, "too_close_to_tell": 3}, "mean_difference": -0.00675, "mean_absolute_difference_as_percent_of_the_mean_size": 26.4, "mean_absolute_difference_in_changes_between_members_as_percent_of_their_mean_size": 58.2}}}]}